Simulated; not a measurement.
{"series": "Core levels of the products of the adsorption of compounds of S on bare Co(0001)", "what_changes": "the ligands", "about": "These values are gathered from the members' own records, and the series may have further members that aren't given here. A pair of members is compared in the methods that have both. The methods disagree on it if two put it in opposite orders, each by more than any stated margin, and it's otherwise too close to tell if one is within that margin. Signs are counted likewise. A percentage is null where the mean size is within the margin. Agreement between methods doesn't show that they're right.", "quantities": [{"quantity": "shift of the named atom's line from the free molecule's, in eV", "methods_and_checks": ["Plane-wave PAW DFT in VASP 6.6.1, as the difference of total energies with and without a core hole, corrected on a surface for the hole's periodic images. Each functional takes the same structure, which r²SCAN+rVV10 in our DFT code relaxed, mostly from a learned potential's proposal. Each element's binding energies are tied to one measured line, so the functionals' agreement on their size shows little, and it's their changes between members that test them. The runs have a frozen core, and on our test molecules r²SCAN's 2p shifts of Al, Si, P and S were on average 6 to 7% larger than all-electron PySCF's, by up to 0.6 eV, and some metals' were off by as large a share or more. A small shift whose initial- and final-state parts nearly cancel can be off by a larger one. A member with unlike atoms of an element gives the sort that its note names. Unless the quantity names an element, that atom can be of another element from one member to the next, as the one that binds comes first. Outside metals each face has its own zero, its vacuum level, so a change of binding energy between faces includes that of their potentials, and spectra wouldn't show it as it stands. Members can differ in their site and coverage, and their own records have the known errors."], "members": [{"member": "SOCl2", "note": "2p3/2 of Cl, bonded to 3 Co of the surface; counted from free SOCl2's Cl bonded to S", "r²SCAN": -2.81, "RPBE": -2.92, "PBEsol": -2.68}, {"member": "SF4", "note": "2p3/2 of S in F2S, bonded to 2 F, and to 3 Co of the surface; counted from free SF4's S bonded to 4 F; its sort is unchecked against measurements", "r²SCAN": -7.83, "RPBE": -7.63, "PBEsol": -7.31}, {"member": "SF6", "note": "1s of F, bonded to 3 Co of the surface; counted from free SF6's F bonded to S; its sort is unchecked against measurements", "r²SCAN": -6.02, "RPBE": -6.04, "PBEsol": -5.82}], "agreement": {"margin": 0.1, "all methods": {"on_each_member's_sign": {"agree": 3, "disagree": 0}, "on_each_pair's_order": {"agree": 3, "disagree": 0}}, "RPBE against r²SCAN": {"on_each_member's_sign": {"agree": 3, "disagree": 0}, "on_each_pair's_order": {"agree": 3, "disagree": 0}, "mean_difference": 0.0233, "mean_absolute_difference_as_percent_of_the_mean_size": 2.0, "mean_absolute_difference_in_changes_between_members_as_percent_of_their_mean_size": 6.2}, "PBEsol against r²SCAN": {"on_each_member's_sign": {"agree": 3, "disagree": 0}, "on_each_pair's_order": {"agree": 3, "disagree": 0}, "mean_difference": 0.283, "mean_absolute_difference_as_percent_of_the_mean_size": 5.1, "mean_absolute_difference_in_changes_between_members_as_percent_of_their_mean_size": 7.8}}}, {"quantity": "S 2p3/2 binding energy from the Fermi level, in eV", "methods_and_checks": ["Plane-wave PAW DFT in VASP 6.6.1, as the difference of total energies with and without a core hole, corrected on a surface for the hole's periodic images. Each functional takes the same structure, which r²SCAN+rVV10 in our DFT code relaxed, mostly from a learned potential's proposal. Each element's binding energies are tied to one measured line, so the functionals' agreement on their size shows little, and it's their changes between members that test them. The runs have a frozen core, and on our test molecules r²SCAN's 2p shifts of Al, Si, P and S were on average 6 to 7% larger than all-electron PySCF's, by up to 0.6 eV, and some metals' were off by as large a share or more. A small shift whose initial- and final-state parts nearly cancel can be off by a larger one. A member with unlike atoms of an element gives the sort that its note names. Unless the quantity names an element, that atom can be of another element from one member to the next, as the one that binds comes first. Outside metals each face has its own zero, its vacuum level, so a change of binding energy between faces includes that of their potentials, and spectra wouldn't show it as it stands. Members can differ in their site and coverage, and their own records have the known errors."], "members": [{"member": "SOCl2", "note": "2p3/2 of S, bonded to 3 Co of the surface", "r²SCAN": 160.81, "RPBE": 160.95, "PBEsol": 161.07}, {"member": "SF4", "note": "2p3/2 of S in F2S, bonded to 2 F, and to 3 Co of the surface; its sort is unchecked against measurements", "r²SCAN": 164.56, "RPBE": 164.58, "PBEsol": 164.64}, {"member": "SF6", "note": "2p3/2 of S in F4S, bonded to 4 F; its sort is unchecked against measurements", "r²SCAN": 168.06, "RPBE": 167.95, "PBEsol": 167.99}], "agreement": {"margin": 0.1, "all methods": {"on_each_member's_sign": {"agree": 3, "disagree": 0}, "on_each_pair's_order": {"agree": 3, "disagree": 0}}, "RPBE against r²SCAN": {"on_each_member's_sign": {"agree": 3, "disagree": 0}, "on_each_pair's_order": {"agree": 3, "disagree": 0}, "mean_difference": 0.0167, "mean_absolute_difference_as_percent_of_the_mean_size": 0.1, "mean_absolute_difference_in_changes_between_members_as_percent_of_their_mean_size": 3.4}, "PBEsol against r²SCAN": {"on_each_member's_sign": {"agree": 3, "disagree": 0}, "on_each_pair's_order": {"agree": 3, "disagree": 0}, "mean_difference": 0.09, "mean_absolute_difference_as_percent_of_the_mean_size": 0.1, "mean_absolute_difference_in_changes_between_members_as_percent_of_their_mean_size": 4.6}}}, {"quantity": "shift from the substrate's own line, of a surface atom that the species has changed, in eV", "methods_and_checks": ["Plane-wave PAW DFT in VASP 6.6.1, as the difference of total energies with and without a core hole, corrected on a surface for the hole's periodic images. Each functional takes the same structure, which r²SCAN+rVV10 in our DFT code relaxed, mostly from a learned potential's proposal. Each element's binding energies are tied to one measured line, so the functionals' agreement on their size shows little, and it's their changes between members that test them. The runs have a frozen core, and on our test molecules r²SCAN's 2p shifts of Al, Si, P and S were on average 6 to 7% larger than all-electron PySCF's, by up to 0.6 eV, and some metals' were off by as large a share or more. A small shift whose initial- and final-state parts nearly cancel can be off by a larger one. A member with unlike atoms of an element gives the sort that its note names. Unless the quantity names an element, that atom can be of another element from one member to the next, as the one that binds comes first. Outside metals each face has its own zero, its vacuum level, so a change of binding energy between faces includes that of their potentials, and spectra wouldn't show it as it stands. Members can differ in their site and coverage, and their own records have the known errors."], "members": [{"member": "SOCl2", "note": "2p3/2 of surface Co bonded to 9 Co, and to O of the species; its own record has a doubt", "r²SCAN": 0.08, "RPBE": 0.02, "PBEsol": 0.0}, {"member": "SF4", "note": "2p3/2 of surface Co bonded to 9 Co, and to F of the species; its own record has a doubt; its sort is unchecked against measurements", "r²SCAN": -0.05, "RPBE": -0.15, "PBEsol": -0.17}, {"member": "SF6", "note": "2p3/2 of surface Co bonded to 9 Co, and to F of the species; its own record has a doubt; its sort is unchecked against measurements", "r²SCAN": -0.12, "RPBE": -0.2, "PBEsol": -0.21}], "agreement": {"margin": 0.1, "all methods": {"on_each_member's_sign": {"agree": 1, "disagree": 0, "too_close_to_tell": 2}, "on_each_pair's_order": {"agree": 2, "disagree": 0, "too_close_to_tell": 1}}, "RPBE against r²SCAN": {"on_each_member's_sign": {"agree": 1, "disagree": 0, "too_close_to_tell": 2}, "on_each_pair's_order": {"agree": 2, "disagree": 0, "too_close_to_tell": 1}, "mean_difference": -0.08, "mean_absolute_difference_as_percent_of_the_mean_size": null, "mean_absolute_difference_in_changes_between_members_as_percent_of_their_mean_size": 20.0}, "PBEsol against r²SCAN": {"on_each_member's_sign": {"agree": 1, "disagree": 0, "too_close_to_tell": 2}, "on_each_pair's_order": {"agree": 2, "disagree": 0, "too_close_to_tell": 1}, "mean_difference": -0.0967, "mean_absolute_difference_as_percent_of_the_mean_size": null, "mean_absolute_difference_in_changes_between_members_as_percent_of_their_mean_size": 20.0}}}, {"quantity": "F 1s binding energy from the Fermi level, in eV", "methods_and_checks": ["Plane-wave PAW DFT in VASP 6.6.1, as the difference of total energies with and without a core hole, corrected on a surface for the hole's periodic images. Each functional takes the same structure, which r²SCAN+rVV10 in our DFT code relaxed, mostly from a learned potential's proposal. Each element's binding energies are tied to one measured line, so the functionals' agreement on their size shows little, and it's their changes between members that test them. The runs have a frozen core, and on our test molecules r²SCAN's 2p shifts of Al, Si, P and S were on average 6 to 7% larger than all-electron PySCF's, by up to 0.6 eV, and some metals' were off by as large a share or more. A small shift whose initial- and final-state parts nearly cancel can be off by a larger one. A member with unlike atoms of an element gives the sort that its note names. Unless the quantity names an element, that atom can be of another element from one member to the next, as the one that binds comes first. Outside metals each face has its own zero, its vacuum level, so a change of binding energy between faces includes that of their potentials, and spectra wouldn't show it as it stands. Members can differ in their site and coverage, and their own records have the known errors."], "members": [{"member": "SF4", "note": "1s of F, bonded to 3 Co of the surface; its sort is unchecked against measurements", "r²SCAN": 683.76, "RPBE": 683.75, "PBEsol": 683.84}, {"member": "SF6", "note": "1s of F, bonded to 3 Co of the surface; its sort is unchecked against measurements", "r²SCAN": 683.84, "RPBE": 683.77, "PBEsol": 683.87}], "agreement": {"margin": 0.1, "all methods": {"on_each_member's_sign": {"agree": 2, "disagree": 0}, "on_each_pair's_order": {"agree": 0, "disagree": 0, "too_close_to_tell": 1}}, "RPBE against r²SCAN": {"on_each_member's_sign": {"agree": 2, "disagree": 0}, "on_each_pair's_order": {"agree": 0, "disagree": 0, "too_close_to_tell": 1}, "mean_difference": -0.04, "mean_absolute_difference_as_percent_of_the_mean_size": 0.0, "mean_absolute_difference_in_changes_between_members_as_percent_of_their_mean_size": null}, "PBEsol against r²SCAN": {"on_each_member's_sign": {"agree": 2, "disagree": 0}, "on_each_pair's_order": {"agree": 0, "disagree": 0, "too_close_to_tell": 1}, "mean_difference": 0.055, "mean_absolute_difference_as_percent_of_the_mean_size": 0.0, "mean_absolute_difference_in_changes_between_members_as_percent_of_their_mean_size": null}}}]}